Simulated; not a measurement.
{"formula": "C3HAg2N3O3", "space_group": "C2/c", "property": "effective masses", "method": {"name": "r²SCAN+rVV10 without spin–orbit coupling or phonons, as the bare bands' conductivity masses, averaged over each edge's carriers at 300 K", "program": "The DFT code and BoltzTraP2 26.3.1", "known_error": "In our tests against HSE06 with spin–orbit coupling, r²SCAN's mean masses were 8% off for the electrons of 12 semiconductors and 13% off for the holes of nine, which were mostly too light."}, "notes": ["A carrier's mass is the harmonic mean over directions.", "The distance to the next band is the least at one k-point, among the states within 0.1 eV of the edge.", "Coordinates of k are in the reciprocal axes of the conventional cell.", "The remaining notes are on the crystal's structure and ground state.", "r²SCAN+rVV10 puts Cu's and Ag's filled d levels too high, so such a compound's gap is typically 0.6 to 1.1 eV too narrow, and can close."], "caution": "Some of these results are doubtful; see the notes after them.", "values": {"electron_mass_mₑ": 2.1, "electron_masses_by_direction_mₑ": {"at 2° from c": 0.82, "at 2° from the normal to the bc plane": 7.2, "along b": 15}, "electron_density_of_states_mass_mₑ": 3.6, "effective_density_of_conduction_states_at_300_K_per_cm3": 1.7e+20, "conduction_bottom_at": "near k = (0, 0.34, 0)", "distance_to_the_next_conduction_band_eV": 0.26, "hole_mass_mₑ": 2.4, "hole_masses_by_direction_mₑ": {"along c": 1.1, "normal to the bc plane": 4.4, "along b": 12}, "hole_density_of_states_mass_mₑ": 4.7, "effective_density_of_valence_states_at_300_K_per_cm3": 2.6e+20, "valence_top_at": "zone-boundary point k = (0.5, 0.5, 0)", "distance_to_the_next_valence_band_eV": 0.14}, "structure": {"cell": {"a": 12.666, "b": 12.972, "c": 6.404, "beta": 96.44}, "sites": [["Ag", "4a", 0, 0, 0], ["Ag", "4e", 0, 0.1807, 0.25], ["Ag", "8f", 0.0625, 0.4135, 0.5767], ["C", "8f", 0.1609, 0.1602, 0.6597], ["C", "8f", 0.1679, 0.3746, 0.1539], ["C", "8f", 0.2185, 0.0103, 0.2296], ["O", "8f", 0.083, 0.336, 0.0679], ["O", "8f", 0.0973, 0.2245, 0.5727], ["O", "8f", 0.199, 0.1043, 0.2126], ["N", "8f", 0.1423, 0.0581, 0.651], ["N", "8f", 0.1851, 0.4766, 0.1759], ["N", "8f", 0.246, 0.3078, 0.2323], ["H", "8f", 0.2318, 0.2296, 0.2235]], "relaxed_in": "r²SCAN+rVV10", "starting_structure": "a measured one from the Crystallography Open Database"}, "ground_state": {"method": "r²SCAN+rVV10", "program": "dft", "energy_above_hull_meV_per_atom": 67, "magnetic_order": "none"}, "notes_on_the_results": {"notes": ["HSE06 puts the valence top near k = (0.73, 0, −0.03), so the holes' masses may differ from these."]}, "run_times": {"this_property": ["r²SCAN+rVV10 single point with band energies, 6 runs (48 atoms, 24 k-points): from 10 s (bands at 1 k-point) to 84 s (bands at 320 k-points) on 16 vCPUs (AMD EPYC), summing to 5.1 min.", "BoltzTraP2, band interpolation and Boltzmann transport (48 atoms, 6 bands, 499 irreducible k-points): 6 s on 4 vCPUs (AMD EPYC).", "Together these used 81 vCPU-minutes."]}}